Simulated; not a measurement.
{"formula": "KAc2UO6", "space_group": "Pnnm", "property": "magnetic ground state among collinear orders", "method": {"name": "r²SCAN+U (U = 1 eV on uranium)", "program": "dft", "known_error": "On oxides and halides of Ce and uranium we have tested it on only two measured magnets, which are too few to give its error."}, "notes": ["The moments are spins alone, and a site's is that within a sphere whose radius is about 0.4 of its atom's shortest bond.", "A label such as O1 counts that element's sites, in the structure's order.", "The values with spin–orbit coupling rest on a further run, with no atom moved and the spins started along c. All the others leave it out. A small change in an actinide's spin doesn't show that the coupling matters little.", "The moments on uranium are the spins alone, without the orbital moment, which opposes the spin and is usually as large or larger. The real moments on uranium, and their order, may be quite different, or they may vanish.", "In our tests on UO₂, CeO₂ and CeF₃, the gap in r²SCAN+U was about 1 to 3 eV too narrow (against the measured gaps in Chen and Kaltsoyannis, J. Phys. Chem. C 126, 11426, 2022; Lukens et al., Chemical Science, 2023; and Itoh et al., Journal of Luminescence, 2009).", "With spin–orbit coupling a gap in r²SCAN+U is usually too narrow, so it needn't be nearer the real one than the gap without."], "caution": "Some of these results are doubtful; see the notes after them.", "structure": {"cell": {"a": 6.152, "b": 6.388, "c": 9.633}, "sites": [["K", "2a", 0, 0, 0], ["Ac", "4f", 0, 0.5, 0.216], ["U", "2b", 0, 0, 0.5], ["O", "4g", 0.1972, 0.3452, 0], ["O", "8h", 0.1553, 0.1964, 0.3409]], "relaxed_in": "r²SCAN+U (U = 1 eV on uranium)", "starting_structure": "a calculated one from the Alexandria database"}, "values": {"magnetic_order": "ferromagnetic", "kind_of_order_is_decided_in_this_method": false, "net_moment_μB_per_formula_unit": 1.0, "magnetisation_T": 0.062, "site_moments_μB": {"U": 0.88, "O1": -0.03}, "with_spin_orbit": {"sizes_of_spin_moments_μB": {"U": 0.82}, "net_spin_moment_μB_per_formula_unit": 0.94}, "without_it_on_the_same_k_points": {"sizes_of_spin_moments_μB": {"U": 0.88}, "net_spin_moment_μB_per_formula_unit": 1.0}, "list_of_orders": [{"order": "parallel spins", "energy_meV_per_magnetic_atom": 0}, {"order": "spins opposed in none of the U–U pairs at 6.15 Å, all at 6.39 Å and half at 6.55 Å", "energy_meV_per_magnetic_atom": 0.0}, {"order": "spins opposed in all of the U–U pairs at 6.15 Å, all at 6.39 Å and half at 6.55 Å", "energy_meV_per_magnetic_atom": 0.1}, {"order": "spins opposed in none of the U–U pairs at 6.15 Å, none at 6.39 Å and half at 6.55 Å", "energy_meV_per_magnetic_atom": 0.1}]}, "ground_state": {"method": "r²SCAN+U", "program": "dft", "energy_above_hull_meV_per_atom": 54}, "notes_on_the_results": {"notes": ["By their coarse meshes of k-points, the list's energies can be several meV off.", "The lowest orders that were compared lie within 1 meV per magnetic atom of each other, so in this method the crystal would order only below about 10 K, if at all, unless other pairs of spins couple more strongly.", "The magnetic order is undecided, since the lowest states are too close to rank with confidence. One of them has opposed spins and no net moment, and the values are for another.", "This is the lowest state found from seven collinear starts. The list's distances and energies, per U, are from rougher runs with fewer k-points, on the structure relaxed from parallel spins. With the full k-points, and relaxed only where that promised a gain, the best other state lies within 0.1 meV per U of it. The list leaves out further states, from +0.2 up.", "The electrons with a U may settle in several states, and this is the lowest that a search found in this cell."]}}